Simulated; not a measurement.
{"film": "amorphous AlN", "guest": "Y", "charge": "+1", "method": "Plane-wave PAW DFT in our DFT code, at Γ, in fixed periodic cells with one added atom of the guest. Many starts were proposed by a learned potential, and r²SCAN found every structure here, with a cutoff of 330 eV, coarse grids and a held total spin. Energies are single points at those structures, with a free spin and the program's search for lower electronic states, in r²SCAN, r²SCAN+rVV10 and PBEsol at 570 eV, and in HSE06 and DD-PBE0 at 510 eV. (The cutoffs are smooth, and the program's warnings quote their upper ends, 10% higher.) Another method may prefer another site, spin or path than r²SCAN's. DD-PBE0 is PBE0 with 1/ε∞ of exact exchange, here 0.23. A full shell with a wide gap was tested for a magnetic state only in r²SCAN. There is no spin–orbit coupling, and no thermal or zero-point term. A cell's highest filled and lowest empty Kohn–Sham levels are given where they lie at the guest, shifted for its images, which can put them outside the gap.", "cells": "The film is modelled by 6 periodic cells, with no surface, which were chosen from 12 for a low energy and a wide gap. First the learned potential PET-MAD-S 1.6 quenched them from the melt at a median rate of about 100 K/ps, with springs to keep hot anions from pairing. r²SCAN, in an earlier build of our DFT code, then aged each by keeping whichever of over 100 local disturbances lowered it, and r²SCAN+rVV10 relaxed it to zero stress. This record uses 3 of them.", "check_against_measurements": "This film and charge haven't been checked. In the method's main check, which it missed, singly charged ions' barriers in SiO₂ and As₂Se₃ were about a quarter too low. Six looser comparisons were from 56% too low to 31% too high, and four disputed or doubtful measurements were missed by factors of 2 to 9.", "known_errors": "Cells' barriers scatter by a median 21% of their mean. A missed chain leaves a barrier too high, and a missed site too low. Searched twice as hard from another seed, 11 barriers under 2.8 eV moved by a mean of 7% (37% at worst). Higher ones are usually too high: 11 moved by a mean of 12% (39% at worst), mostly downwards. The RPA, at r²SCAN's structures, differed from 113 full shells' barriers by a mean of 4%, and VASP's r²SCAN from 14 barriers by 1%. In cells four times as large, 9 barriers at charge +1 moved by a mean of 1.4%, and 3 other saddles weren't found again. Real films have rarer and deeper traps, and other defects, than a few small cells do.", "film_alone": {"atoms_in_a_cell": {"Al": 54, "N": 54}, "density_g_per_cm3": 3.11, "r²SCAN_permittivity_at_Γ_as_a_median_of_three_cells": {"static": 9.71, "optical": 4.26}, "gap_at_Γ_eV": {"r²SCAN": 2.81, "r²SCAN+rVV10": 2.77, "PBEsol": 2.27, "HSE06": 3.54, "DD-PBE0": 4.12}}, "definitions": "A cell's barrier is the highest top on the lowest chain of hops found that takes the guest from its lowest site to a site at least 10 Å away, and counts from the lowest site. The search, in r²SCAN, pulled the guest from the low sites in many directions, ran elastic bands between some of them, converged the saddles that mattered, and relaxed to both sides of each. The other methods were run only at the first site and r²SCAN's one or two highest tops, so they can miss their own highest. It's that atom's own barrier, with no field and no other defect. The charge is the whole cell's, and the barrier has no correction for its images. The film's strain energy is that of its atoms as they stand, with the guest taken away, over the untouched film. Its lasting change compares the last site with the first, each emptied and relaxed. Two of the film's atoms count as bonded up to 0.33 Å over their covalent radii's sum, unless both are Si, Ge, B or P and they share two or more N, O or C neighbours. A bond is listed as broken or made only if their distance also changes by over 0.5 Å, and a metal's contacts with metals, Si or Ge aren't listed.", "this_charge's_mean_energy_over_the_stablest_at_mid-gap_eV": {"r²SCAN": 0.0, "HSE06": 0.0}, "mean_barrier_eV": {"r²SCAN": 4.43, "r²SCAN+rVV10": 4.45, "PBEsol": 4.22, "HSE06": 4.36, "DD-PBE0": 4.37}, "methods_spread_percent_of_r²SCAN's": 5, "methods_agree_on_the_cells'_order": true, "rates": {"about": "log₁₀ of the rate a second of such a move, from each method's mean barrier, with an assumed prefactor of 10¹³ a second, no field, and the film and the charge unchanged. An error of 0.2 eV is 1.5 powers of ten at 400 °C.", "100 °C": {"r²SCAN": -46.8, "r²SCAN+rVV10": -47.1, "PBEsol": -44.0, "HSE06": -45.9, "DD-PBE0": -46.0, "r²SCAN's_slowest_and_fastest_cells": [-57.3, -36.9]}, "400 °C": {"r²SCAN": -20.2, "r²SCAN+rVV10": -20.3, "PBEsol": -18.6, "HSE06": -19.6, "DD-PBE0": -19.7, "r²SCAN's_slowest_and_fastest_cells": [-26.0, -14.7]}}, "by_cell": {"cell 1": {"search": "10 paths that a learned potential proposed, 486 pulls and 16 bands met 195 sites and 70 converged saddles, in 17,712 force calls, of which the last 4,317 gained little or nothing.", "barrier_eV": {"r²SCAN": 3.69, "r²SCAN+rVV10": 3.71, "PBEsol": 3.72, "HSE06": 3.75, "DD-PBE0": 3.74}, "r²SCAN": {"lowest_site": {"film's_bonds_changed": {"broken": {"Al–N": 13}, "made": {"Al–N": 11}}, "neighbours_Å": "N 2.29, N 2.33, N 2.34, N 2.35, N 2.44, Al 3.31", "guest's_Bader_charge_e": 2.01, "cell's_moment_μB": 0, "film's_strain_energy_eV": 7.89, "atoms_within_3.6_Å_of_the_guest_xyz": "N 1.60 -0.94 1.34; N -1.07 0.39 -2.03; N -2.10 -0.60 0.83; N 1.65 -0.75 -1.49; N 1.06 1.94 1.01; Al -1.34 -1.49 -1.99; Al 2.35 0.72 1.56; Al 2.75 -1.22 -0.11; Al -2.64 1.07 1.36; Al -1.73 2.10 -1.72; Al 1.24 2.95 -0.58; Al 0.71 -1.77 2.65; Al -0.30 -3.29 -0.06; Al 1.12 -2.32 -2.24; N -2.69 2.34 -0.02"}, "highest_top": {"distance_from_the_lowest_site_Å": 2.5, "film's_bonds_changed_since_then": {"broken": {"Al–N": 15}, "made": {"Al–N": 13}}, "neighbours_Å": "N 2.19, N 2.22, N 2.24, N 2.37, Al 2.62, N 3.20", "cell's_moment_μB": 0, "film's_strain_energy_eV": 9.34, "atoms_within_3.6_Å_of_the_guest_xyz": "N 2.08 0.63 -0.29; N 0.98 -1.99 0.13; N -1.86 -1.22 0.28; N -1.27 1.92 0.56; Al 2.07 -1.10 -1.18; Al -2.73 0.38 0.51; N 0.94 -0.99 -2.62; Al 0.22 2.95 0.24; Al -1.02 -2.41 1.65; N -0.36 0.24 3.17; Al -2.16 -2.04 -1.30; Al 2.15 1.97 -1.46; Al -1.99 2.32 -1.14; N 0.43 2.94 -1.60; Al 3.17 0.53 1.18; Al 1.96 -2.53 1.59; Al 0.29 -3.52 -0.56"}, "hops": [{"top_eV": 2.63, "neighbours_at_the_top_Å": "N 2.17, N 2.39, N 2.43, N 2.45, N 2.53, Al 2.72, Al 2.85", "next_site_eV": 0.46, "neighbours_there_Å": "N 2.26, N 2.28, N 2.36, N 2.36, N 2.47", "guest_moves_Å": 0.1, "film's_largest_move_Å": 1.6, "lesser_sites_passed": 3}, {"top_eV": 2.92, "neighbours_at_the_top_Å": "N 2.22, N 2.34, N 2.36, N 2.39, N 2.50, Al 2.71", "next_site_eV": 1.93, "neighbours_there_Å": "N 2.22, N 2.29, N 2.33, N 2.36, N 2.61, Al 2.69, Al 2.71, N 2.77, Al 2.98", "guest_moves_Å": 1.2, "film's_largest_move_Å": 1.5, "lesser_sites_passed": 2}, {"top_eV": 2.68, "neighbours_at_the_top_Å": "N 2.18, N 2.21, N 2.22, N 2.25, N 2.55, N 2.56, Al 2.62, Al 2.70, N 2.89", "next_site_eV": 1.08, "neighbours_there_Å": "N 2.24, N 2.27, N 2.28, N 2.30, N 2.45, N 2.76, N 2.80", "guest_moves_Å": 0.6, "film's_largest_move_Å": 1.5, "lesser_sites_passed": 2}, {"top_eV": 3.69, "neighbours_at_the_top_Å": "N 2.19, N 2.22, N 2.24, N 2.37, Al 2.62, N 3.20", "next_site_eV": 0.97, "neighbours_there_Å": "N 2.26, N 2.36, N 2.38, N 2.84, N 2.86, Al 2.89, N 2.95, Al 3.08, N 3.10", "guest_moves_Å": 2.9, "film's_largest_move_Å": 1.5, "lesser_sites_passed": 1}, {"top_eV": 3.55, "neighbours_at_the_top_Å": "N 2.10, N 2.25, N 2.36, N 2.37, N 2.60, Al 2.77, N 2.78", "next_site_eV": 0.36, "neighbours_there_Å": "N 2.28, N 2.32, N 2.46, N 2.60, N 2.70, N 2.83, N 2.87", "guest_moves_Å": 5.0, "film's_largest_move_Å": 2.2, "lesser_sites_passed": 3}, {"top_eV": 3.58, "neighbours_at_the_top_Å": "N 2.20, N 2.25, N 2.36, N 2.79, N 2.80, N 2.90, N 3.04", "next_site_eV": 3.29, "neighbours_there_Å": "N 2.21, N 2.26, N 2.37, N 2.46, N 2.47", "guest_moves_Å": 2.1, "film's_largest_move_Å": 1.7}], "film's_bonds_changed_at_the_end": {"broken": {"Al–N": 10}, "made": {"Al–N": 10}}, "lasting_change_in_the_film_eV": -1.37}}, "cell 2": {"search": "13 paths that a learned potential proposed, 339 pulls and 13 bands met 174 sites and 69 converged saddles, in 14,509 force calls, of which the last 4,895 gained little or nothing.", "barrier_eV": {"r²SCAN": 4.39, "r²SCAN+rVV10": 4.47, "PBEsol": 4.39, "HSE06": 4.21, "DD-PBE0": 4.25}, "r²SCAN": {"lowest_site": {"film's_bonds_changed": {"broken": {"Al–N": 11}, "made": {"Al–N": 9}}, "neighbours_Å": "N 2.27, N 2.35, N 2.44, N 2.53, N 2.77, N 2.88, N 3.09, N 3.15", "cell's_moment_μB": 0, "film's_strain_energy_eV": 7.04, "atoms_within_3.6_Å_of_the_guest_xyz": "N 1.25 -1.62 0.98; N 0.21 1.84 1.45; N -1.88 -1.55 0.15; N 1.51 -0.78 -1.87; N -0.62 1.21 -2.41; N -2.41 1.54 0.33; Al -0.70 -2.72 -1.26; Al 0.15 -0.51 -3.04; N 3.04 0.51 0.31; Al 2.10 1.62 1.62; Al 1.08 -1.01 2.74; N -0.74 -0.52 3.01; Al -3.13 -0.15 -0.25; Al -1.09 2.96 0.70; Al 2.81 0.54 -1.57; Al -1.82 -1.76 2.12; Al 0.44 2.72 -2.03; Al -0.83 1.36 3.04; Al -2.36 1.87 -1.64; Al 3.12 -1.28 0.79; N -1.19 -1.80 -2.79"}, "highest_top": {"distance_from_the_lowest_site_Å": 7.7, "film's_bonds_changed_since_then": {"broken": {"Al–N": 12}, "made": {"Al–N": 12}}, "neighbours_Å": "N 2.18, N 2.28, N 2.40, N 2.48, N 2.48, N 2.85, Al 2.86, N 3.06", "guest's_Bader_charge_e": 1.97, "cell's_moment_μB": 0, "film's_strain_energy_eV": 9.59, "atoms_within_3.6_Å_of_the_guest_xyz": "N -0.61 -1.80 -1.07; N 1.83 1.16 -0.71; N 0.31 -1.61 1.75; N -1.50 0.92 -1.75; N -1.97 0.57 1.39; Al 2.33 0.89 1.06; Al -0.88 -0.75 -2.58; N 1.01 1.67 2.08; Al -0.85 2.12 1.72; Al -2.83 0.55 -0.36; Al 0.27 -2.88 0.31; Al -1.23 -0.96 2.61; N -0.62 3.00 0.08; Al 0.98 2.76 -1.03; N 3.05 -0.80 1.27; Al -2.45 -2.24 -0.75"}, "hops": [{"top_eV": 2.43, "neighbours_at_the_top_Å": "N 2.30, N 2.33, N 2.50, N 2.51, N 2.68, Al 2.86, N 2.94, N 2.97", "next_site_eV": 1.46, "neighbours_there_Å": "N 2.31, N 2.32, N 2.40, N 2.70, N 2.70, N 2.85, Al 2.99, N 3.02, N 3.09", "guest_moves_Å": 0.5, "film's_largest_move_Å": 2.4, "lesser_sites_passed": 2}, {"top_eV": 3.74, "neighbours_at_the_top_Å": "N 2.21, N 2.23, N 2.30, N 2.34, N 2.53, Al 2.83, N 3.01", "next_site_eV": 0.02, "neighbours_there_Å": "N 2.19, N 2.28, N 2.32, N 2.49, N 2.52, N 2.60, N 2.98", "guest_moves_Å": 2.2, "film's_largest_move_Å": 2.3, "lesser_sites_passed": 3}, {"top_eV": 2.38, "neighbours_at_the_top_Å": "N 2.12, N 2.22, N 2.39, N 2.44, N 2.85, N 2.97, Al 3.04", "next_site_eV": 1.24, "neighbours_there_Å": "N 2.14, N 2.18, N 2.40, N 2.41, N 2.76, Al 2.79, N 3.00", "guest_moves_Å": 0.8, "film's_largest_move_Å": 1.2, "lesser_sites_passed": 2}, {"top_eV": 4.06, "neighbours_at_the_top_Å": "N 2.19, N 2.22, N 2.25, N 2.55, N 2.98", "next_site_eV": 2.82, "neighbours_there_Å": "N 2.17, N 2.26, N 2.31, N 2.39, Al 2.58, N 2.67, N 3.19", "guest_moves_Å": 3.1, "film's_largest_move_Å": 1.9, "lesser_sites_passed": 2}, {"top_eV": 4.01, "neighbours_at_the_top_Å": "N 2.12, N 2.13, N 2.25, N 2.60, N 2.82, N 2.85, N 3.06", "next_site_eV": 2.26, "neighbours_there_Å": "N 2.13, N 2.22, N 2.33, N 2.33, N 2.35, Al 2.54, N 3.17", "guest_moves_Å": 3.1, "film's_largest_move_Å": 1.6, "lesser_sites_passed": 1}, {"top_eV": 4.39, "neighbours_at_the_top_Å": "N 2.18, N 2.28, N 2.40, N 2.48, N 2.48, N 2.85, Al 2.86, N 3.06", "next_site_eV": 2.29, "neighbours_there_Å": "N 2.29, N 2.44, N 2.47, N 2.59, N 2.59, Al 2.88, Al 2.90, N 2.95, N 3.03, N 3.05", "guest_moves_Å": 5.7, "film's_largest_move_Å": 1.9, "lesser_sites_passed": 7}], "film's_bonds_changed_at_the_end": {"broken": {"Al–N": 14}, "made": {"Al–N": 17}}, "lasting_change_in_the_film_eV": -0.06}}, "cell 3": {"search": "14 paths that a learned potential proposed, 311 pulls and 19 bands met 198 sites and 65 converged saddles, in 16,322 force calls, of which the last 4,820 gained little or nothing.", "barrier_eV": {"r²SCAN": 5.2, "r²SCAN+rVV10": 5.17, "PBEsol": 4.54, "HSE06": 5.13, "DD-PBE0": 5.11}, "r²SCAN": {"lowest_site": {"film's_bonds_changed": {"broken": {"Al–N": 8}, "made": {"Al–N": 6}}, "neighbours_Å": "N 2.23, N 2.32, N 2.38, N 2.54, N 2.56, N 2.65", "cell's_moment_μB": 0, "film's_strain_energy_eV": 6.22, "atoms_within_3.6_Å_of_the_guest_xyz": "N -0.09 2.15 -0.60; N 0.94 -0.89 -1.93; N -1.84 0.70 1.35; N 0.29 -2.43 0.68; N 0.80 -0.03 2.43; N -1.99 -1.36 -1.10; Al -1.92 2.09 0.06; Al 1.49 -2.32 -0.84; Al -1.57 -2.44 0.42; Al -0.66 1.11 2.65; Al -0.67 -1.39 -2.55; Al 1.61 -1.68 1.93; Al 0.81 3.03 0.75; Al 2.44 0.77 2.11"}, "highest_top": {"distance_from_the_lowest_site_Å": 5.8, "film's_bonds_changed_since_then": {"broken": {"Al–N": 12}, "made": {"Al–N": 12}}, "neighbours_Å": "N 2.08, N 2.18, N 2.22, N 2.74, N 2.76, N 2.80", "cell's_moment_μB": 0, "film's_strain_energy_eV": 10.46, "atoms_within_3.6_Å_of_the_guest_xyz": "N -1.52 1.41 -0.21; N 0.17 -0.09 -2.17; N 1.58 -1.29 0.87; Al -1.22 1.21 -2.06; N -1.02 -2.54 0.10; Al -1.68 1.38 1.68; N 0.20 1.40 2.37; Al 2.39 -1.11 -0.92; N 2.34 1.22 -0.95; Al 1.50 0.03 2.50; Al 0.79 -2.89 0.23; Al -1.71 -1.92 1.89; Al 1.73 0.76 -2.63; N -1.88 -0.17 2.67; Al 0.81 -1.69 -2.88; N 1.53 -2.76 -1.52; Al -2.71 -2.16 -0.70"}, "hops": [{"top_eV": 4.16, "neighbours_at_the_top_Å": "N 2.17, N 2.22, N 2.44, N 2.48, N 2.50, N 2.53, Al 2.53, Al 2.75", "next_site_eV": 0.25, "neighbours_there_Å": "N 2.28, N 2.29, N 2.38, N 2.50, N 2.51, N 2.67, N 2.91, N 2.92", "guest_moves_Å": 5.6, "film's_largest_move_Å": 2.3, "lesser_sites_passed": 8}, {"top_eV": 5.2, "neighbours_at_the_top_Å": "N 2.08, N 2.18, N 2.22, N 2.74, N 2.76, N 2.80", "next_site_eV": 2.05, "neighbours_there_Å": "N 2.20, N 2.21, N 2.28, N 2.50, N 2.64, Al 2.67, Al 2.98", "guest_moves_Å": 3.3, "film's_largest_move_Å": 2.8, "lesser_sites_passed": 4}, {"top_eV": 3.44, "neighbours_at_the_top_Å": "N 2.12, N 2.27, N 2.30, Al 2.60, N 2.61, N 2.62, Al 3.44", "next_site_eV": 1.38, "neighbours_there_Å": "N 2.15, N 2.25, N 2.32, N 2.63, N 2.66, Al 2.72, N 2.91, Al 3.00, Al 3.42", "guest_moves_Å": 2.2, "film's_largest_move_Å": 1.4, "lesser_sites_passed": 1}, {"top_eV": 3.62, "neighbours_at_the_top_Å": "N 2.20, N 2.33, N 2.39, N 2.50, N 2.64, Al 2.71, N 2.72, N 2.73, Al 2.92", "next_site_eV": 1.98, "neighbours_there_Å": "N 2.20, N 2.23, N 2.46, N 2.47, Al 2.63, N 2.75, Al 2.83, N 2.91, N 2.92", "guest_moves_Å": 3.5, "film's_largest_move_Å": 1.9, "lesser_sites_passed": 15}, {"top_eV": 4.9, "neighbours_at_the_top_Å": "N 2.11, N 2.17, N 2.31, N 2.36", "next_site_eV": 1.58, "neighbours_there_Å": "N 2.15, N 2.27, N 2.35, N 2.38, N 2.73, Al 2.74, Al 2.93, N 3.10, N 3.12", "guest_moves_Å": 4.8, "film's_largest_move_Å": 1.5, "lesser_sites_passed": 4}, {"top_eV": 4.73, "neighbours_at_the_top_Å": "N 2.13, N 2.16, N 2.17, N 2.52, N 2.53, Al 2.55, Al 2.55", "next_site_eV": 4.5, "neighbours_there_Å": "N 2.22, N 2.30, N 2.35, N 2.44, N 2.45, Al 2.53, Al 2.54, N 2.63, N 2.82, Al 2.92", "guest_moves_Å": 3.1, "film's_largest_move_Å": 1.3, "lesser_sites_passed": 1}], "film's_bonds_changed_at_the_end": {"broken": {"Al–N": 12}, "made": {"Al–N": 11}}, "lasting_change_in_the_film_eV": -1.81}}}, "doubts": ["Some of these results are doubtful; see the notes after them."], "notes_on_the_results": {"doubts": ["In the single step over the highest top in cell 2, one of the film's atoms moves 0.9 Å, and the guest only 0.0 Å. That may be what frees the guest, or a lower chain may avoid it."]}, "run_times": ["further relaxations at one charge, in r²SCAN at the searches' cutoff, in our DFT code, 3 runs (109 atoms): 1,166 to 1,731 s each on 8 vCPUs (Intel Xeon).", "a stretch of the search for hops, in r²SCAN at the searches' cutoff, in our DFT code, 6 runs (109 atoms): 3,140 to 5,997 s each on 16 vCPUs (AMD EPYC, Intel Xeon).", "searches for saddles and their ends with a learned potential, and not DFT, 6 runs (109 atoms): 423 to 771 s each on one shared H100.", "saddles from proposed paths, in r²SCAN at the searches' cutoff, in our DFT code, 3 runs (109 atoms): 4,587 to 7,547 s each on 8 vCPUs (AMD EPYC, Intel Xeon).", "bands that could complete a lower chain, in r²SCAN at the searches' cutoff, in our DFT code, 3 runs (109 atoms): 36 to 55 s each on one H100.", "a stretch of the search for hops, in r²SCAN at the searches' cutoff, in our DFT code, 2 runs (109 atoms): 427 to 620 s each on one H100.", "single points in r²SCAN, with the search for lower states, in our DFT code, 12 runs (108 to 109 atoms): 91 to 802 s each on 8 vCPUs (AMD EPYC, Intel Xeon, Intel Xeon 6975P-C).", "single points in r²SCAN, then r²SCAN+rVV10, then PBEsol, with the search for lower states, in our DFT code, 7 runs (109 atoms): 104 to 452 s each on 8 vCPUs (AMD EPYC, Intel Xeon).", "single points in HSE06, then DD-PBE0, with the search for lower states, in our DFT code, 7 runs (109 atoms): 24 to 37 s each on one H100.", "relaxations of the film with the guest taken out, in r²SCAN at the searches' cutoff, in our DFT code, 3 runs (108 atoms): 187 to 286 s each on 4 vCPUs (AMD EPYC, Intel Xeon)."]}